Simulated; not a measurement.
{"formula": "NaTl2TiBr6", "space_group": "P-1", "property": "relaxed structure and formation energy", "method": {"name": "r²SCAN+U+rVV10 (U = 1.4 eV on Ti)", "program": "our DFT code", "known_error": "On oxides and halides with a U in our tests, it missed measured formation enthalpies by 0.03 eV per atom and volumes by 2% on average. Its competing phases and elements may have used any of our builds. Put on one zero, their energies agreed within 0.13 meV per atom in nine of ten, but about one magnetic run in fifty ended in another state."}, "notes": ["DFT took every step of the relaxation. No distortion of lower symmetry was looked for, except any that an order of spins or orbitals brings, so the crystal may be unstable against one.", "The values with spin–orbit coupling rest on a further run, with no atom moved and the spins started along c. All the others leave it out. In our tests on six compounds, our DFT code and VASP differed by 0.01 eV per atom on average in the coupling's effect on the formation energy.", "The hull is built from a list of measured and predicted phases of these elements, in the same method. Most of those were relaxed by a learned potential and then loosely by DFT, which in a few left the potential's cell as it was.", "The energies of the metals with a U, and of O₂, F₂ and Cl₂, each have a shift that is fitted to measured formation enthalpies.", "A label such as Br1 counts that element's sites, in the structure's order.", "The formation energy is relative to bcc Na, hcp Tl, Ti's fitted energy and solid Br₂.", "Our list of phases has no other structure of this formula, so none was compared.", "In our tests on five chlorides and bromides, the gap in r²SCAN with a U was up to 1.5 eV too narrow.", "r²SCAN+U+rVV10 can choose the wrong magnetic order, or give one to a crystal that really has none.", "A U can give moments to a compound with one d electron that really has none, as it does the metal SrVO₃, and VO₂, whose ions really pair.", "With a U, an order of the d orbitals can distort a crystal far more than it really does."], "caution": "Some of these results are doubtful; see the notes after them.", "values": {"formation_energy_eV_per_atom": -1.312, "energy_above_hull_meV_per_atom": 3, "band_gap_eV": 1.54, "gap_is_direct": false, "least_direct_gap_eV": 1.7, "density_g_per_cm3": 5.28, "volume_Å3_per_atom": 30.14, "magnetic_order": "ferromagnetic", "kind_of_order_is_decided_in_this_method": false, "net_moment_μB_per_formula_unit": 1.0, "formation_energy_with_spin_orbit_eV_per_atom": -1.273, "band_gap_with_spin_orbit_eV": 1.53, "dimensions_of_bonding": 3, "is_polar": false, "nearest_neighbours_Å": {"Ti–Br": 2.56, "Na–Br": 2.83, "Tl–Br": 3.32}, "neighbours": {"Na": "6 Br (2 at 2.83, 2 at 2.84 and 2 at 2.89 Å) [NaBr₆ octahedron, angles 86 to 94°]", "Tl": "7 Br (6 at 3.32 to 3.52 and 1 at 3.99 Å) [3 more Br at 4.11 to 4.16 Å]", "Ti": "6 Br (2 at 2.56, 2 at 2.59 and 2 at 2.62 Å) [TiBr₆ octahedron]", "Br1": "1 Ti at 2.56 Å, 1 Na at 2.83 Å and 2 Tl at 3.35 and 3.52 Å", "Br2": "1 Ti at 2.62 Å, 1 Na at 2.89 Å and 3 Tl (1 at 3.35, 1 at 3.39 and 1 at 3.99 Å)", "Br3": "1 Ti at 2.59 Å, 1 Na at 2.84 Å and 2 Tl at 3.32 and 3.40 Å"}, "lowest_mixture_of_other_formulas": [{"formula": "TiBr3", "space_group": "P-1", "share_of_atoms": 0.4, "formation_energy_eV_per_atom": -1.432, "structure_is_from": "the Materials Project"}, {"formula": "TlBr", "space_group": "Pm-3m", "share_of_atoms": 0.4, "formation_energy_eV_per_atom": -0.954, "structure_is_from": "the Materials Project"}, {"formula": "NaBr", "space_group": "Fm-3m", "share_of_atoms": 0.2, "formation_energy_eV_per_atom": -1.8, "structure_is_from": "the Materials Project"}], "energy_above_that_mixture_meV_per_atom": 3}, "structure": {"cell": {"a": 7.363, "b": 7.441, "c": 7.498, "alpha": 119.47, "beta": 90.85, "gamma": 117.45}, "sites": [["Na", "1a", 0, 0, 0], ["Tl", "2i", 0.2646, 0.5069, 0.7389], ["Ti", "1f", 0.5, 0, 0.5], ["Br", "2i", 0.1814, 0.9546, 0.3001], ["Br", "2i", 0.2905, 0.5235, 0.3011], ["Br", "2i", 0.3327, 0.0236, 0.8068]], "relaxed_in": "r²SCAN+U+rVV10 (U = 1.4 eV on Ti)", "before_relaxation": {"source": "a calculated one from the Alexandria database", "space_group": "R3", "cell": {"a": 7.757, "c": 18.713}, "sites": [["Na", "3a", 0, 0, 0], ["Tl", "3a", 0, 0, 0.2261], ["Tl", "3a", 0, 0, 0.7295], ["Ti", "3a", 0, 0, 0.5034], ["Br", "9b", 0.0313, 0.5907, 0.2521], ["Br", "9b", 0.1074, 0.3572, 0.0925]]}}, "notes_on_the_results": {"notes": ["Another state ties with parallel spins, which are shown by convention.", "The crystal's relaxation began in space group R3 with 10 atoms in the primitive cell, and didn't keep that symmetry.", "Through its 6 Br, Na shares edges with 6 Tl, and corners with 2 Tl and 6 Ti. Through its 7 Br, Tl shares edges with 3 Na, 4 Tl and 3 Ti, and corners with 1 Na, 2 Tl and 1 Ti. Through its 6 Br, Ti shares edges with 6 Tl, and corners with 6 Na and 2 Tl.", "The magnetic order is undecided, since the lowest states are too close to rank with confidence. The spins lie 7.4 Å or more apart and hardly couple, so they would be paramagnetic at all but the lowest temperatures.", "The gap depends on the order: in r²SCAN+U+rVV10 and on the same k-points, another state, with opposed spins and no net moment, has a gap that is 0.13 eV wider.", "Occupations of the d shells' natural orbitals, out of 1 for each spin, with U = 1.4 eV on Ti: Ti, majority 0.99, 0.30, 0.24, 0.11 × 2 and minority 0.24, 0.22, 0.09 × 2, 0.06.", "The electrons with a U may settle in several states, and this is the lowest that a search found in this cell. The orbitals with a U have less symmetry than the starting structure, and the atoms were free to follow.", "The band gap is indirect, from a point near k = (0.6, −0.59, 0.35) to Γ. Both edges of the gap belong to the majority spin. The least direct gap within one spin lies at a point near k = (0, 0.58, −0.24). Here k is in the reciprocal axes of the conventional cell."]}, "run_times": {"relaxation_and_ground_state": ["The learned potential PET-MAD, first guess at the structure, which DFT may not use (10 atoms): 13 s on 4 vCPUs (Intel Xeon).", "Our DFT code, r²SCAN+U+rVV10 single point (10 atoms, 3×3×3 k-mesh, spin-polarised): 39 s on 4 vCPUs (AMD EPYC).", "Our DFT code, r²SCAN+U+rVV10 search for the lowest filling of the orbitals, 6 runs (10 atoms, spin-polarised, light settings): from 3.0 min (12 k-points) to 8.6 min (2×2×2 k-mesh) on 4 vCPUs, summing to 29 min.", "Our DFT code, r²SCAN+U+rVV10 single point, 15 runs (10 atoms, 3×3×3 k-mesh): from 8 s (light settings) to 1.7 min (spin-polarised, light settings) on 4 vCPUs, summing to 7.9 min.", "Our DFT code, r²SCAN+U+rVV10 single point, 28 runs (spin-polarised, light settings): from 21 s to 45 s (both of those: 20 atoms, 18 k-points) on 16 vCPUs (Intel Xeon), summing to 14 min.", "Our DFT code, r²SCAN+U+rVV10 relaxation, 11 runs (spin-polarised): from 29 s (10 atoms, 3×3×3 k-mesh, 7 steps) to 2.6 min (20 atoms, 72 k-points, 2 steps) on 16 vCPUs (Intel Xeon), summing to 18 min.", "Our DFT code, r²SCAN+U+rVV10 single point with band energies, 4 runs (10 atoms, spin-polarised): from 15 s (3×3×3 k-mesh, bands at 20 k-points) to 24 s (144 k-points, bands at 156 k-points) on 16 vCPUs (Intel Xeon), summing to 82 s.", "Our DFT code, r²SCAN+U+rVV10+SOC single point with band energies (10 atoms, 3×3×3 k-mesh, bands at 20 k-points): 27 s on 16 vCPUs (Intel Xeon).", "Together these used 11 vCPU-hours."]}}